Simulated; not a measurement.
{"formula": "Li2PbRuF8", "space_group": "C2/m", "property": "refractive index and optical absorption", "method": {"name": "r²SCAN by independent particles, moved to HSE06's gap, without excitons, local fields, phonons or spin–orbit coupling", "program": "dft", "known_error": "We have no test on magnets, and in our tests on 54 other crystals with direct gaps over 1.2 eV, it missed the refractive index measured below the gap by 3% on average."}, "notes": ["Spin–orbit coupling, which is left out, may change the gap and this spectrum.", "The onsets share the error of HSE06's gap. In our one test on a magnet of a 4d or 5d metal HSE06's gap was about 2 eV wider than the measured one, and in 44 magnetic insulators of 3d metals it missed by 0.7 eV on average.", "The remaining notes are on the crystal's structure and ground state.", "The magnetic orders were compared without spin–orbit coupling, which is strong on Ru, and can change which is lowest.", "r²SCAN can choose the wrong magnetic order, or give one to a crystal that really has none."], "caution": "Some of these results are doubtful; see the notes after them.", "structure": {"cell": {"a": 7.292, "b": 6.198, "c": 7.181, "beta": 97.73}, "sites": [["Li", "4i", 0.4698, 0, 0.7934], ["Pb", "2a", 0, 0, 0], ["Ru", "2c", 0, 0, 0.5], ["F", "4i", 0.2575, 0, 0.5316], ["F", "4i", 0.3277, 0, -0.0038], ["F", "8j", -0.0065, 0.2144, 0.298]], "relaxed_in": "r²SCAN", "starting_structure": "a calculated one from the Alexandria database"}, "values": {"refractive_index_at_long_wavelengths": 1.64, "electronic_permittivity": 2.69, "refractive_index_at_589_nm": 1.66, "refractive_index_at_589_nm_by_polarisation": {"along b": 1.62, "along c": 1.65, "perpendicular to the bc plane": 1.72}, "birefringence_at_long_wavelengths": 0.094, "birefringence_at_589_nm": 0.103, "abbe_number": null, "onset_of_direct_absorption_at_1_per_μm_eV": 2.76, "onset_above_band_gap_eV": 0.12, "onset_of_direct_absorption_at_10_per_μm_eV": 6.19, "direct_absorption_at_589_nm_per_μm": 0, "efficiency_of_an_ideal_solar_cell_0.5_μm_thick_by_direct_absorption_percent": 1.9}, "ground_state": {"method": "r²SCAN", "program": "dft", "energy_above_hull_meV_per_atom": 71, "magnetic_order": "antiferromagnetic", "kind_of_order_is_decided_in_this_method": false}, "notes_on_the_results": {"notes": ["Every transition is moved up by 1.65 eV, which makes the least direct gap 2.64 eV, as in HSE06. That is also its band gap.", "The transition across r²SCAN's least direct gap is forbidden or nearly so: its Kane energy 2|p|²/m is under 0.01 eV. No transition at that point up to 3.0 eV higher has a mean Kane energy of 1 eV.", "Some polarisation reaches 1 per μm at 2.70 eV, and each has done so by 3.91 eV. But they don't all reach it at once until 5.32 eV.", "Up to 10 eV, the mean ε₂, smoothed by 0.1 eV, has peaks of 0.14 at 3.9 eV, 2.5 at 6.4 eV and 4.5 at 9.2 eV.", "The mean index rises by 0.0232 from 656 to 486 nm, for an Abbe number of 28.7, which doesn't count, since the crystal absorbs at or near those wavelengths.", "Sunlight (AM1.5G) offers 4.6 mA/cm² above the band gap of 2.64 eV, of which a film 500 nm thick on a mirror, with no reflection at its front, absorbs 0.9. With only the radiative loss of a perfect absorber with that gap, a film's efficiency would be 1.9%. That is as uncertain as the absorption near the edge.", "The shift exceeds the gap that it corrects, so the strength of the absorption near the edge is uncertain. Where that absorption is strong, the index is uncertain too, even at long wavelengths. In a magnet one shift for all transitions is crude, and those within an ion's own shell, which colour many such crystals, are missing. With Pb, spin–orbit coupling could lower the edge by anything from almost nothing to about 1.2 eV, and no value from this spectrum is corrected for that. If p, d or f levels of Pb form a band edge, spin–orbit coupling mixes them, which can brighten a weak or forbidden transition, though not one that parity forbids, and can shrink the spread between polarisations.", "The remaining notes are on the crystal's structure and ground state.", "The magnetic order is undecided, since the lowest states are too close to rank with confidence.", "The gap depends on the order: in r²SCAN and on the same k-points, another state, with a net moment of 2.0 μB per formula unit, has a gap that is 0.23 eV narrower.", "Without a U, the gap in r²SCAN of a compound with moments on an open d shell can be several times too narrow."]}, "run_times": {"this_property": ["HSE06 single point with band energies (24 atoms, 30 k-points, bands at 5 k-points, spin-polarised): 46 s on 16 vCPUs (AMD EPYC).", "r²SCAN single point with independent-particle optics (24 atoms, 128 k-points, 172 bands, k·p interpolation between the k-points, spin-polarised): 38 s on 16 vCPUs (AMD EPYC).", "r²SCAN single point with independent-particle optics (24 atoms, 128 k-points, 1 k-point for the optics, 41 empty bands, spin-polarised): 54 s on 16 vCPUs (Intel Xeon).", "Together these used 37 vCPU-minutes."]}}